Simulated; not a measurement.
{"title": "Diffusion of Si through HfC, by Hf vacancies", "series": ["Guests in HfC, on the Hf site", "Si in conducting carbides, on a metal's site"], "method": "Plane-wave PAW DFT in our DFT code, in a neutral periodic cell of the ideal crystal, of fixed size, at 0 K, with no zero-point energy or spin–orbit coupling. The learned potentials PET-MAD-S 1.6 and PET-OMat-S 1.0 proposed starting structures, and give none of the values. r²SCAN relaxed them with quicker settings: a 2×2×2 k-mesh, a smearing of 0.2 eV, coarser grids, larger cores for a host's late metals, and plane waves that fade out around 390 eV. r²SCAN's energies are single points at those structures, on a 5×5×5 mesh (interpolated from a coarser one) with that cutoff at 390 eV and a search for lower electronic and magnetic states, and are extrapolated from a smearing of 0.1 eV to none. PBEsol, RPBE and optB86b-vdW gave single points on the coarse mesh, with spin only where r²SCAN has moments and with those structures stretched to each one's own lattice, and take r²SCAN's correction for the mesh.", "search": "As the barrier was high, each potential led a search of its own. In the one that is kept, the potential found 64 forms and tried 218 paths between them. Over both, r²SCAN made 97 relaxations, screened the saddles that could matter by single points, and made 68 climbing-image elastic bands, from bent starts. No saddle's vibrations were calculated. The search allows one vacancy, within 6.0 Å of the guest, and at most one host atom on a wrong site, so it leaves out clusters of vacancies. This is diffusion through the perfect lattice, while in a real film grain boundaries are often much faster.", "definitions": "The migration barrier is the highest saddle of the lowest path found on which the guest can travel without end, over the defect's lowest form. The pair has to travel as a whole, so the vacancy must also get round the guest, or leave it and come back. A binding energy is positive where the two attract. The activation energies are the highest saddle over the lone guest on its site, with and without the cost of making the vacancy, and hold at low temperature while few guests are paired. But where a vacancy costs less than the binding energy, most guests on these sites are paired in equilibrium, so the one with equilibrium vacancies counts from the pair, and equals the migration barrier. Clusters aren't allowed for. A guest that prefers another sort of site has to pay that difference too. A removed host atom goes to a reservoir at either of two limits. Each is where the host meets that pure element (hexagonal close-packed Hf; diamond) or, if that comes first, where the other element's vacancies cost nothing. Each method has its own limits, which are named as in r²SCAN. These are outer bounds, which ignore antisites, the host's other compounds and any that the guest would form. A relaxation volume is by how much the defect would swell a free crystal, and directions are on the conventional cell's three axes.", "known_errors": "Against measurements, the main method's activation energies with equilibrium vacancies, taken at a pure element's chemical potential or midway between the two and not at these records' narrower limits, were 51% off on average (2.25 eV, and at worst 101% too high, for Mo in MoSi₂) for 10 cases in TiC, ZrC, NbC, NiAl, MoSi₂, TiSi₂, CoSi₂ and TiN, and 9 were too high. That misses our mark for the values. The other functionals erred alike. The cell's size and the search's limits explain a part. The rest, which wasn't tested, is probably that real samples are off stoichiometry, and diffuse by clusters of defects or along boundaries. So diffusion in a real film may be many decades faster. The barrier wasn't checked apart from the other terms. In tests, a final mesh 1.6 times as dense moved 9 barriers by 0.01 eV on average (0.4% of their size, and 0.03 eV at most), and 21 vacancies' formation energies by 0.03 eV on average (1.4% of their size, and 0.13 eV at most). Cells of twice the size moved 14 barriers by 0.09 eV on average (3.0% of their size, and 0.39 eV at most), and 12 vacancies' formation energies by 0.07 eV on average (2.3% of their size, and 0.29 eV at most). VASP in our DFT code's place moved 7 barriers by 0.01 eV on average (0.3% of their size, and 0.02 eV at most), and 4 vacancies' formation energies by 0.01 eV on average (0.3% of their size, and 0.02 eV at most). The search can miss a lower path or form. Of 53 routes that a test searched again, twice as hard and with other potentials, 4 ended with a saddle or a resting form over 0.1 eV lower, and 2 with one that much higher, by up to 23% of the barrier. Binding energies are less sure in proportion. The denser mesh moved 7 of them by 0.03 eV on average (9% of their size, and 0.06 eV at most), and the larger cells moved 10 by 0.04 eV (10%, and 0.14 eV at most).", "doubts": ["Some of these results are doubtful; see the notes after them."], "host": {"name": "HfC", "structure": "rock salt", "space_group": "Fm-3m (225)", "r²SCAN lattice constants, Å": [4.641, 4.641, 4.641], "r²SCAN bulk modulus, GPa": 245, "supercell": "128 sites, at least 13.13 Å from their images", "formation energy, eV per atom": {"r²SCAN": -1.14, "PBEsol": -1.0, "RPBE": -0.97, "optB86b-vdW": -1.05}, "r²SCAN mean Bader charges, e": {"Hf": 2.07, "C": -2.07}, "r²SCAN chemical potentials, in eV from the pure elements'": {"Hf-rich (where C vacancies cost nothing)": {"Hf": -0.84, "C": -1.44}, "C-rich": {"Hf": -2.28, "C": 0.0}}}, "values": {"migration barrier, eV": {"r²SCAN": 4.11, "PBEsol": 4.19, "RPBE": 4.1, "optB86b-vdW": 3.91}, "vacancy's formation energy, eV": {"against pure Hf": {"r²SCAN": 9.13, "PBEsol": 9.01, "RPBE": 8.19, "optB86b-vdW": 9.04}, "Hf-rich (where C vacancies cost nothing)": {"r²SCAN": 8.29, "RPBE": 7.36, "optB86b-vdW": 8.36}, "C-rich": {"r²SCAN": 6.85, "RPBE": 6.24, "optB86b-vdW": 6.94}}, "activation energy with equilibrium vacancies, eV": {"Hf-rich (where C vacancies cost nothing)": {"r²SCAN": 10.5, "PBEsol": 10.52, "RPBE": 9.51, "optB86b-vdW": 10.55}, "C-rich": {"r²SCAN": 9.06, "PBEsol": 9.3, "RPBE": 8.38, "optB86b-vdW": 9.13}}, "the lone vacancy": "It rebuilds itself, which gains 0.72 eV in r²SCAN with the quicker settings. Empty or shared sites: Hf, C. An atom of C lies off the sites, 1.35 Å from an atom of C.", "binding energy of the lowest pair, eV": {"r²SCAN": 1.9, "PBEsol": 1.89, "RPBE": 1.95, "optB86b-vdW": 1.72}, "activation energy at a fixed concentration of vacancies, eV": {"r²SCAN": 2.21}, "the path's highest hop that moves the guest": {"in which": "the guest moves 2.52 Å", "its top over the lowest pair, eV": {"r²SCAN": 2.16, "PBEsol": 1.89, "RPBE": 2.1, "optB86b-vdW": 1.74}}, "directions": "That barrier is for travel in all three dimensions."}, "rates": {"about": "Each is log₁₀ of a rate in s⁻¹, as ν exp(−E/kT) with that functional's energy. ν is 3 THz, the frequency in a sine-shaped well of the limiting hop's r²SCAN height, length and mass. That leaves out the entropy and the number of equivalent hops, which can add two or more decades, and an error of 0.1 eV is 0.75 decades at 400 °C.", "one pair's passages over the highest saddle": {"100 °C": {"r²SCAN": -43.0, "PBEsol": -44.1, "RPBE": -42.9, "optB86b-vdW": -40.3}, "400 °C": {"r²SCAN": -18.3, "PBEsol": -18.9, "RPBE": -18.2, "optB86b-vdW": -16.8}, "800 °C": {"r²SCAN": -6.8, "PBEsol": -7.2, "RPBE": -6.8, "optB86b-vdW": -5.9}}}, "the lowest form, in r²SCAN": {"form": "The guest is on a site of Hf, 0.69 Å from its centre. Empty or shared sites: C (2.8 Å from the guest), C (2.8 Å from the guest), Hf (3.9 Å from the guest). An atom of C (1.8 Å from the guest) lies off the sites, 1.4 Å from an atom of C. An atom of C (4.6 Å from the guest) lies off the sites, 1.35 Å from an atom of C.", "guest's nearest atoms' distances, Å": {"C": [1.81, 1.89, 1.92, 1.97]}, "guest's Bader charge, e": 2.77, "guest's Bader volume, Å³": 4.7, "guest's moment, μB": 0.0, "relaxation volume, Å³": 3.4, "atoms around the guest (x y z from it, Å)": "C 1.44 -0.52 0.97; C -1.80 -0.40 0.43; C 0.35 -0.37 -1.85; C 0.33 1.90 0.37; Hf 0.37 1.98 -1.94; Hf -1.97 -0.39 -1.95; Hf -1.96 1.96 0.42; C 2.74 -0.43 0.46; Hf 2.70 -0.39 -1.95; Hf 2.70 1.95 0.43; C -1.95 1.95 -1.92; Hf 0.37 -2.71 -1.99; Hf -2.04 -2.70 0.45; Hf 0.39 2.02 2.74; Hf -2.04 -0.43 2.74"}, "the highest saddle, in r²SCAN": {"on a hop in which": "an atom of Hf moves 3.35 Å", "guest's nearest atoms' distances, Å": {"C": [1.85, 1.86, 1.9, 1.9]}, "guest's Bader charge, e": 2.8, "guest's Bader volume, Å³": 4.0, "guest's moment, μB": 0.0, "relaxation volume, Å³": -0.4, "atoms around the guest (x y z from it, Å)": "C -0.33 -1.79 -0.33; C -1.08 1.05 -1.08; C -0.27 0.54 1.80; C 1.80 0.54 -0.27; C -2.51 0.61 -0.48; C -0.48 0.61 -2.52; Hf 0.62 2.50 0.62; Hf -0.36 -1.81 2.01; Hf 2.01 -1.81 -0.36; Hf 2.06 0.45 2.06; Hf -0.36 -1.81 -2.69; Hf -2.69 -1.81 -0.36; Hf -2.62 0.61 1.94; Hf 1.94 0.61 -2.62; C 1.99 -1.81 1.99"}, "path": {"about": "Energies here are r²SCAN's with the quicker settings, over form A, which is the lowest with the final ones. These hops can be repeated without end, and each round advances the guest by 1.64 Å along [1 -1 0] on average.", "forms": {"A": {"energy, eV": 0.0, "form": "The guest is on a site of Hf, 0.69 Å from its centre. Empty or shared sites: C (2.8 Å from the guest), C (2.8 Å from the guest), Hf (3.9 Å from the guest). An atom of C (1.8 Å from the guest) lies off the sites, 1.4 Å from an atom of C. An atom of C (4.6 Å from the guest) lies off the sites, 1.35 Å from an atom of C."}, "B": {"energy, eV": 0.59, "form": "The guest is on a site of Hf, 0.55 Å from its centre. Empty or shared sites: C (2.7 Å from the guest), Hf (3.3 Å from the guest). An atom of C (4.1 Å from the guest) lies off the sites, 1.35 Å from an atom of C."}, "C": {"energy, eV": 0.95, "form": "The guest is on a site of Hf, 0.55 Å from its centre. Empty or shared sites: C (2.7 Å from the guest), Hf (3.3 Å from the guest). An atom of C (4.3 Å from the guest) lies off the sites, 1.52 Å from an atom of C."}, "D": {"energy, eV": 1.63, "form": "The guest lies off the sites, 0.84 Å from the nearest. Empty or shared sites: Hf (0.8 Å from the guest), C (1.8 Å from the guest), Hf (2.5 Å from the guest). An atom of C (1.9 Å from the guest) lies off the sites, 1.5 Å from an atom of C."}, "E": {"energy, eV": 0.56, "form": "The guest is on a site of Hf, 0.68 Å from its centre. Empty or shared sites: C (2.8 Å from the guest), Hf (3.3 Å from the guest). An atom of C (1.8 Å from the guest) lies off the sites, 1.61 Å from an atom of C."}, "F": {"energy, eV": 0.31, "form": "The guest lies off the sites, 0.71 Å from the nearest. Empty or shared sites: Hf (0.7 Å from the guest), C (2.8 Å from the guest), Hf (3.9 Å from the guest). An atom of C (1.8 Å from the guest) lies off the sites, 1.28 Å from an atom of C."}, "G": {"energy, eV": 0.41, "form": "The guest lies off the sites, 0.75 Å from the nearest. Empty or shared sites: Hf (0.8 Å from the guest), C (2.8 Å from the guest), Hf (3.9 Å from the guest). An atom of C (1.8 Å from the guest) lies off the sites, 1.42 Å from an atom of C."}, "H": {"energy, eV": 0.32, "form": "The guest is on a site of Hf, 0.61 Å from its centre. Empty or shared sites: C (2.7 Å from the guest), C (2.7 Å from the guest), Hf (3.8 Å from the guest). An atom of C (1.9 Å from the guest) lies off the sites, 1.42 Å from an atom of C. An atom of C (3.1 Å from the guest) lies off the sites, 1.36 Å from an atom of C."}, "I": {"energy, eV": 0.04, "form": "The guest is on a site of Hf, 0.68 Å from its centre. Empty or shared sites: C (2.8 Å from the guest), C (2.8 Å from the guest), Hf (3.9 Å from the guest). An atom of C (1.8 Å from the guest) lies off the sites, 1.41 Å from an atom of C. An atom of C (4.6 Å from the guest) lies off the sites, 1.34 Å from an atom of C."}}, "hops": [{"from": "A", "to": "B", "in which": "an atom of C moves 2.05 Å", "top, eV": 1.68}, {"from": "B", "to": "C", "in which": "an atom of C moves 0.78 Å", "top, eV": 1.15}, {"from": "C", "to": "D", "in which": "the guest moves 2.52 Å", "top, eV": 2.23}, {"from": "D", "to": "E", "in which": "an atom of C moves 1.45 Å and the guest moves 1.01 Å", "top, eV": 1.94}, {"from": "E", "to": "E", "in which": "an atom of C moves 1.44 Å", "top, eV": null, "note": "Its top wasn't converged in DFT, but was judged to lie below the highest."}, {"from": "E", "to": "E", "in which": "an atom of Hf moves 3.35 Å", "top, eV": 4.21}, {"from": "E", "to": "F", "in which": "an atom of C moves 1.98 Å", "top, eV": null, "note": "Its top wasn't converged in DFT, but was judged to lie below the highest."}, {"from": "F", "to": "G", "in which": "an atom of C moves 0.65 Å", "top, eV": null, "note": "Its top wasn't converged in DFT, but was judged to lie below the highest."}, {"from": "G", "to": "H", "in which": "an atom of C moves 1.94 Å", "top, eV": 1.7}, {"from": "H", "to": "I", "in which": "an atom of C moves 1.75 Å", "top, eV": 1.46}, {"from": "I", "to": "A", "in which": "an atom of C moves 0.56 Å", "top, eV": 0.04}]}, "notes_on_the_results": {"doubts": ["The search stopped with hops still untried that might give a lower path."]}, "run_times": ["r²SCAN relaxation of the perfect supercell, in our DFT code (128 atoms): 133 s on 16 vCPUs (AMD EPYC).", "r²SCAN single points at the full cutoff, on the fine mesh with a search for lower electronic states, and on the coarse mesh, in our DFT code, 3 runs (127 to 128 atoms): 497 to 695 s each on 32 vCPUs (AMD EPYC).", "single points in PBEsol, RPBE, optB86b-vdW, in our DFT code, 3 runs (127 to 128 atoms): 291 to 368 s each on 8 vCPUs (AMD EPYC, Intel Xeon).", "relaxations of a reference crystal or molecule in each functional, in our DFT code, 8 runs (2 to 8 atoms): 4 to 20 s each on 8 vCPUs (AMD EPYC).", "a search for forms and paths with the learned potential PET-OMat-S 1.0, which only proposes structures (127 atoms): 2,484 s on 8 vCPUs (Intel Xeon).", "a stretch of the search for the lowest path, which is many r²SCAN relaxations and elastic bands, in our DFT code, 7 runs (127 atoms): 2,254 to 4,196 s each on 16 vCPUs (AMD EPYC, Intel Xeon).", "a search for forms and paths with the learned potential PET-MAD-S 1.6, which only proposes structures (127 atoms): 8,996 s on 8 vCPUs (Intel Xeon).", "a stretch of the search for the lowest path, which is many r²SCAN relaxations and elastic bands, in our DFT code (127 atoms): 1,891 s on one H100.", "r²SCAN single points at the full cutoff, on the fine mesh with a search for lower electronic states, and on the coarse mesh, in our DFT code, 5 runs (127 atoms): 36 to 112 s each on one H100.", "single points in PBEsol, RPBE, optB86b-vdW, in our DFT code (127 atoms): 35 s on one H100.", "single points in HSE06, in our DFT code (127 atoms): 59 s on one H100.", "a search for single sites' forms with the learned potential PET-OMat-S 1.0, which only proposes structures, 2 runs (127 to 128 atoms): 83 to 692 s each on 4 vCPUs (AMD EPYC, Intel Xeon).", "r²SCAN relaxations of one site, in our DFT code, 2 runs (127 to 128 atoms): 186 to 1,408 s each on 8 vCPUs (AMD EPYC)."]}